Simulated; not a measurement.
{"formula": "YB6", "space_group": "Pm-3m", "property": "dilute substitutional solute", "of": {"solute": "Cu"}, "method": {"name": "r²SCAN supercell, relaxed in a fixed cell and corrected for its strain", "program": "dft", "known_error": "In pure non-magnetic metals, plain r²SCAN missed 22 measured heats of solution by 0.13 eV on average and up to 0.5, 32 changes of volume by 0.6 Å³ and up to 3.8, with transition metals' the worst, and 18 bindings with a vacancy by 0.07 eV and up to 0.2, and all three heats at saturation were 0.3 to 0.7 eV too high; no compound was checked."}, "notes": ["One atom of Cu took the place of one of Y or B in a supercell of 84 atoms that repeats every 10.0 Å, and the atoms were relaxed in the fixed cell. Each of two unlike sites was calculated."], "structure": {"cell": {"a": 4.089}, "sites": [["Y", "1a", 0, 0, 0], ["B", "6f", 0.1989, 0.5, 0.5]], "relaxed_in": "r²SCAN", "starting_structure": "a calculated one from the Materials Project"}, "values": {"replaces": "Y", "heat_of_solution_from_its_element_eV": 0.84, "chemical_potential_of_the_replaced_atom_for_that_heat_from_its_element_eV": -3.23, "heat_of_solution_at_saturation_eV": 0.84, "change_of_volume_Å3_per_solute_atom": 4.4, "strongest_binding_with_a_neighbouring_vacancy_that_is_not_rare_at_that_chemical_potential_eV": 0.16, "that_vacancy_is_of": "Y"}, "ground_state": {"method": "r²SCAN", "program": "dft", "energy_above_hull_meV_per_atom": 13, "magnetic_order": "none"}, "notes_on_the_results": {"notes": ["Its heat of solution on Y is 0.84 eV, counted from fcc Cu (space group Fm-3m). That is for the growth of the host that favours the solute most, with a chemical potential, counted from the element at 0 K, of −3.23 eV for Y, in equilibrium with solid YB₄ from the Materials Project and solid YB₁₂ from the Materials Project. The heat would be 2.49 eV on B, in the growth that favours each. None of the compounds of Cu that were calculated would form first in that growth, so the heat at saturation is the same. The higher the heat at saturation, the less dissolves.", "With the Cu on Y, relaxing moves the nearest atoms: 24 B by under 0.01 Å on average. The Cu ends 1.48 Å off the site, and as nearest neighbours has 8 B at 2.29 Å. By the cell's stress and the host's bulk modulus, each atom of Cu would swell the crystal by 4.4 Å³, or 45% of a mean atom's volume. The Cu has next to no moment.", "On B the Cu would change the volume by +12.4 Å³, and has 5 B at 1.78 to 1.98 Å.", "Its binding energy with a vacancy of Y at 4.09 Å is 0.16 eV, so they attract. There the Cu, which is on Y, moves 2.05 Å towards the empty site, which is 50% of the way. With other neighbours it is 0.23 eV for B at 3.00 Å. Each is counted from the solute and the vacancy in cells of their own, with every cell corrected for its strain. With the vacancy of B at 3.00 Å, the Cu has gone 49% of the way to that site, and the pair might part more easily by leaving it there. A lone vacancy takes −0.85 eV on Y and 2.02 eV on B, in the growth for which the heat of solution is given. A kind that takes over 0.3 eV more than the cheapest is rare, and its binding doesn't count.", "No site between the atoms was calculated. Each cell was relaxed again after the Cu, or a lone vacancy's neighbour, had been pushed 0.3 Å off its place, so that no symmetry could hold it. That lowered the cell's energy by 0.94 eV for the lone Cu on Y, and the results above are for that form. A lower form may still have been missed. Zero-point motion and the entropy of vibrations are left out."]}, "run_times": {"this_property": ["Choice of a supercell: 4 s on 16 vCPUs (AMD EPYC).", "r²SCAN single point (7 atoms, 2,304 k-points): 11 s on 4 vCPUs (AMD EPYC).", "r²SCAN single point, 2 runs (7 atoms, 2,304 k-points): 24 s each on 4 vCPUs (AMD EPYC).", "r²SCAN single point, 12 runs: from 26 s (84 atoms, 3×3×3 k-mesh, spin-polarised) to 3.8 min (84 atoms, 192 k-points) on 16 vCPUs (AMD EPYC), summing to 23 min.", "r²SCAN relaxation in a fixed cell, 18 runs (3×3×3 k-mesh): from 17 s (84 atoms, 4 steps) to 89 s (83 atoms, 14 steps) on 16 vCPUs (AMD EPYC), summing to 15 min.", "r²SCAN relaxation in a fixed cell (83 atoms, 3×3×3 k-mesh, 9 steps): 57 s on 16 vCPUs (AMD EPYC).", "Together these used 10 vCPU-hours.", "Its runs, timed or not, include those on the perfect crystal, but not any shared ones behind its elements' energies and its competing phases."]}}